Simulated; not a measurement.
{"formula": "C3H12NNaO8P2", "space_group": "P-1", "property": "band gap under pressure", "method": {"name": "r²SCAN+rVV10, from cells of slightly less and more volume with the shape and atoms relaxed, at 0 K", "program": "dft", "known_error": "In our tests of r²SCAN on nine mostly stiff crystals without moments, the gap's dE/d ln V was on average 1.0 eV from the measured one and its dE/dP 7 meV per GPa, though a soft crystal's error per GPa can be many times that."}, "notes": ["Its molecules, chains or layers are only weakly bound to one another, so the modulus, and any slope per GPa, is rough.", "The remaining notes are on the crystal's structure and ground state.", "The gap in r²SCAN+rVV10 is typically 20 to 30% too narrow, by our tests."], "structure": {"cell": {"a": 5.827, "b": 9.062, "c": 9.229, "alpha": 85.86, "beta": 77.03, "gamma": 87.71}, "sites": [["Na", "2i", 0.2012, 0.3996, 0.3808], ["C", "2i", 0.1155, 0.0143, 0.8091], ["C", "2i", 0.1696, 0.9446, 0.6597], ["C", "2i", 0.3363, 0.8088, 0.6459], ["P", "2i", 0.2363, 0.6614, 0.7929], ["P", "2i", 0.3518, 0.744, 0.457], ["O", "2i", 0.0177, 0.3701, 0.1955], ["O", "2i", 0.1587, 0.6387, 0.4594], ["O", "2i", 0.261, 0.7279, 0.942], ["O", "2i", 0.3567, 0.8772, 0.3472], ["O", "2i", 0.3603, 0.2997, 0.9727], ["O", "2i", 0.3962, 0.3389, 0.5783], ["O", "2i", 0.4133, 0.5331, 0.7595], ["O", "2i", 0.4305, 0.1597, 0.3411], ["N", "2i", 0.0133, 0.1656, 0.7876], ["H", "2i", -0.0154, 0.9519, 0.8908], ["H", "2i", 0.0045, 0.9144, 0.6333], ["H", "2i", 0.0432, 0.785, 0.113], ["H", "2i", 0.1352, 0.2316, 0.7167], ["H", "2i", 0.1321, 0.8414, 0.2604], ["H", "2i", 0.2483, 0.0284, 0.5735], ["H", "2i", 0.2291, 0.3285, 0.0559], ["H", "2i", 0.2725, 0.0255, 0.8525], ["H", "2i", 0.3809, 0.3856, 0.9002], ["H", "2i", 0.4251, 0.7161, 0.9705], ["H", "2i", 0.3958, 0.4235, 0.6462], ["H", "2i", 0.4124, 0.0509, 0.3424]], "relaxed_in": "r²SCAN+rVV10", "starting_structure": "a measured one from the Crystallography Open Database"}, "values": {"gap_slope_with_pressure_meV_per_GPa": 116, "gap_slope_with_log_volume_eV": -3.51, "least_direct_gap_slope_with_log_volume_eV": -3.57, "hydrostatic_bulk_modulus_GPa": 30.2}, "ground_state": {"method": "r²SCAN+rVV10", "program": "dft", "energy_above_hull_meV_per_atom": 109, "band_gap_eV": 5.49, "magnetic_order": "none"}, "notes_on_the_results": {"notes": ["With 2% less and more volume (steps of 0.02 in ln V), and the shape and atoms relaxed, the pressure changes by +0.62 and −0.59 GPa, which is a bulk modulus of 30.2 GPa. Each 1% of volume changes a by 0.28%, b by 0.29% and c by 0.38%, and the angles too.", "The r²SCAN+rVV10 gap changes by +70 meV when squeezed and by −70 meV when stretched, so dE/d ln V is −3.51 eV and dE/dP is 116.3 meV per GPa.", "The least direct gap changes by +71 meV when squeezed and by −72 meV when stretched, so its dE/d ln V is −3.57 eV and its dE/dP is 118.5 meV per GPa."]}, "run_times": {"this_property": ["r²SCAN+rVV10 relaxation in a fixed cell, 11 runs (54 atoms, 84 k-points): from 21 s (1 step) to 82 s (7 steps) on 16 vCPUs (AMD EPYC), summing to 10 min.", "r²SCAN+rVV10 single point with band energies, 3 runs (54 atoms, 24 k-points, bands at 37 k-points): 13 to 19 s each on 16 vCPUs (AMD EPYC), summing to 48 s.", "Together these used 2.9 vCPU-hours."]}}